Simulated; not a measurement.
{"formula": "OsPS", "space_group": "P2_1/c", "property": "band gap under pressure", "method": {"name": "r²SCAN, from cells of slightly less and more volume with the shape and atoms relaxed, at 0 K", "program": "dft", "known_error": "In our tests of r²SCAN on nine mostly stiff crystals without moments, the gap's dE/d ln V was on average 1.0 eV from the measured one and its dE/dP 7 meV per GPa, though a soft crystal's error per GPa can be many times that."}, "notes": ["The slopes leave out spin–orbit coupling, which can change them."], "caution": "Some of these results are doubtful; see the notes after them.", "values": {"gap_slope_with_pressure_meV_per_GPa": 0.9, "gap_slope_with_log_volume_eV": -0.19, "least_direct_gap_slope_with_log_volume_eV": -1.79, "hydrostatic_bulk_modulus_GPa": 206}, "structure": {"cell": {"a": 5.775, "b": 5.779, "c": 5.84, "beta": 110.77}, "sites": [["Os", "4e", 0.2267, 0.0027, 0.2078], ["P", "4e", 0.3496, 0.1229, 0.626], ["S", "4e", 0.1632, 0.6225, 0.309]], "relaxed_in": "r²SCAN", "starting_structure": "a calculated one from the Materials Project"}, "ground_state": {"method": "r²SCAN", "program": "dft", "energy_above_hull_meV_per_atom": 74, "band_gap_eV": 1.07, "band_gap_with_spin_orbit_eV": 0.97, "magnetic_order": "none"}, "notes_on_the_results": {"notes": ["With 2% less and more volume (steps of 0.02 in ln V), and the shape and atoms relaxed, the pressure changes by +4.31 and −3.92 GPa, which is a bulk modulus of 206 GPa. Each 1% of volume changes a by 0.36%, b by 0.30% and c by 0.34%, and the angles too.", "The r²SCAN gap changes by +3 meV when squeezed and by −4 meV when stretched, so dE/d ln V is −0.19 eV and dE/dP is 0.9 meV per GPa.", "The least direct gap changes by +35 meV when squeezed and by −37 meV when stretched, so its dE/d ln V is −1.79 eV and its dE/dP is 8.7 meV per GPa.", "A slope of under 1 eV in the volume is within the method's error, so even its sign is unsure.", "The remaining notes are on the crystal's structure and ground state.", "The crystal lies 74 meV per atom above another structure of this formula, one from our own calculations in space group P2_1/c too but with its atoms arranged differently.", "At its size, the gap in r²SCAN is typically 20 to 40% too narrow, by our tests, and can be under half the real one."]}, "run_times": {"this_property": ["r²SCAN relaxation in a fixed cell, 7 runs (12 atoms, 240 k-points): from 9 s (2 steps) to 22 s (5 steps) on 16 vCPUs (AMD EPYC), summing to 1.9 min.", "r²SCAN single point with band energies (12 atoms, 48 k-points, bands at 96 k-points): 5 s on 16 vCPUs (AMD EPYC).", "r²SCAN single point with band energies, 2 runs (12 atoms, 48 k-points): 10 s (bands at 54 k-points) and 12 s (bands at 56 k-points) on 4 vCPUs (AMD EPYC).", "Together these used 34 vCPU-minutes."]}}